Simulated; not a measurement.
{"formula": "SrRh2Al2", "space_group": "P4/nmm", "property": "electric field gradients and quadrupole couplings", "method": {"name": "r²SCAN", "program": "dft", "known_error": "In our tests on 74 crystals, 83 quadrupole couplings of various elements lay typically 10% from the measured ones, and within 25% four times in five, though small ones can be far off."}, "notes": ["The gradients are for atoms at rest. Vzz is the tensor's principal value of largest size. A coupling is the size of eQVzz/h, for the isotope's tabulated quadrupole moment Q (Stone, IAEA, INDC(NDS)-0833, 2021). A site's number counts its element's sites in the structure's order."], "caution": "Some of these results are doubtful; see the notes after them.", "structure": {"origin_choice": 2, "cell": {"a": 4.349, "c": 10.062}, "sites": [["Sr", "2c", 0.25, 0.25, 0.2391], ["Rh", "2a", 0.75, 0.25, 0], ["Rh", "2c", 0.25, 0.25, 0.624], ["Al", "2b", 0.75, 0.25, 0.5], ["Al", "2c", 0.25, 0.25, 0.8843]], "relaxed_in": "r²SCAN", "starting_structure": "a calculated one from the Open Quantum Materials Database"}, "values": {"sites": {"Sr": {"Vzz_1e21_V_per_m2": -0.9, "asymmetry": 0.0, "isotope": "87Sr", "quadrupole_coupling_size_MHz": 6.67, "highest_NQR_line_MHz": 1.11}, "Rh1": {"Vzz_1e21_V_per_m2": 9.69, "asymmetry": 0.0}, "Rh2": {"Vzz_1e21_V_per_m2": -2.42, "asymmetry": 0.0}, "Al1": {"Vzz_1e21_V_per_m2": 0.29, "asymmetry": 0.0, "Vzz_axis": "along c", "isotope": "27Al", "quadrupole_coupling_size_MHz": 1.03, "highest_NQR_line_MHz": 0.31}, "Al2": {"Vzz_1e21_V_per_m2": -0.37, "asymmetry": 0.0, "Vzz_axis": "along c (towards a neighbouring Rh)", "isotope": "27Al", "quadrupole_coupling_size_MHz": 1.3, "highest_NQR_line_MHz": 0.39}}}, "ground_state": {"method": "r²SCAN", "program": "dft", "energy_above_hull_meV_per_atom": 146, "magnetic_order": "none"}, "notes_on_the_results": {"notes": ["By Löwdin's projections, Al1's p orbital along the axis of Vzz holds 0.68 electrons, and the two across it 0.64 each on average; Al2's p orbital along the axis of Vzz holds 0.73 electrons, and the two across it 0.67 each on average. These counts move charge from anions to cations, so they compare only between sites with like neighbours, and to about 0.03 electron. In our tests an imbalance of under 0.2 electron followed the gradient poorly.", "At Sr, Rh1 and Rh2, a coarser mesh of k-points may change the gradient by up to a quarter, or by 0.04 × 10²¹ V/m² where it is small.", "The remaining notes are on the crystal's structure and ground state.", "Another structure of this formula, one built by analogy with a form of SrRh₂Ga₂, in space group Fddd, lies 22 meV per atom below the crystal."]}, "run_times": {"this_property": ["r²SCAN single point with electric field gradients (10 atoms, 2,048 k-points): 15 s on 16 vCPUs (Intel Xeon).", "r²SCAN single point with electric field gradients (10 atoms, 968 k-points): 40 s on 4 vCPUs (Intel Xeon).", "r²SCAN single point (10 atoms, 486 k-points): 30 s on 4 vCPUs (Intel Xeon).", "Together these used 8.7 vCPU-minutes."]}}